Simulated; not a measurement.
{"formula": "Pt9CuSn2", "space_group": "P4/mmm", "property": "plasma frequency and Fermi velocity", "method": {"name": "r²SCAN", "program": "The DFT code and BoltzTraP2 26.3.1", "known_error": "In our tests on 28 metals, its plasma frequencies missed the measured ones by 13% in the median and were mostly too high, most of all in the magnets Fe and FeSn, at 1.7 and 2.6 times the measured."}, "notes": ["BoltzTraP2 interpolated the bands from 702 irreducible k-points. The sums over the Fermi surface are at 300 K, without spin–orbit coupling. The plasma frequency is Drude's, unscreened. All electrons are taken to have one mean free path λ, which isn't calculated. Correlations that make electrons heavier are left out."], "values": {"plasma_frequency_eV": 3.67, "rms_fermi_velocity_1e5_m_per_s": 3.17, "resistivity_times_mean_free_path_1e-16_ohm_m2": 12.7, "lowest_plasma_frequency_eV": 2.73, "highest_plasma_frequency_eV": 4.05, "resistivity_times_mean_free_path_along_best_axis_1e-16_ohm_m2": 10.6, "resistivity_times_mean_free_path_along_worst_axis_1e-16_ohm_m2": 21.3}, "structure": {"cell": {"a": 3.972, "c": 11.927}, "sites": [["Pt", "1a", 0, 0, 0], ["Pt", "2e", 0, 0.5, 0.5], ["Pt", "2g", 0, 0, 0.3306], ["Pt", "4i", 0, 0.5, 0.1571], ["Cu", "1c", 0.5, 0.5, 0], ["Sn", "2h", 0.5, 0.5, 0.3244]], "relaxed_in": "r²SCAN", "starting_structure": "a calculated one from the Alexandria database"}, "ground_state": {"method": "r²SCAN", "program": "dft", "energy_above_hull_meV_per_atom": 24, "magnetic_order": "none"}, "notes_on_the_results": {"notes": ["The plasma frequency is 4.05 eV in the ab plane and 2.73 along c, with a root mean square of 3.67. On their own k-mesh, these sums have 0.80 states per eV and atom at the Fermi level.", "The resistivity times λ is 10.6 × 10⁻¹⁶ Ω m² in the ab plane and 21.3 along c, with a harmonic mean of 12.7."]}, "run_times": {"this_property": ["r²SCAN single point with band energies (12 atoms, 256 k-points, bands at 56 k-points): 28 s on 4 vCPUs (Intel Xeon).", "r²SCAN single point with band energies, 6 runs (12 atoms, 256 k-points): from 15 s to 35 s (both of those: bands at 320 k-points) on 16 vCPUs, summing to 2.4 min.", "BoltzTraP2, band interpolation and Boltzmann transport, 4 runs (12 atoms): from 4 s (10 bands, 56 irreducible k-points) to 7 s (10 bands, 702 irreducible k-points) on 4 vCPUs (AMD EPYC), summing to 20 s.", "Together these used 41 vCPU-minutes."]}}